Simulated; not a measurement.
{"formula": "Mo5NiRh6", "space_group": "Immm", "property": "relaxed structure and formation energy", "method": {"name": "r²SCAN", "program": "dft", "known_error": "On alloys and other crystals with few anions or none in our tests, it missed measured formation enthalpies by 0.05 eV per atom and volumes by 1.5% on average. Its competing phases and elements may have used any of our builds. Put on one zero, their energies agreed within 0.13 meV per atom in nine of ten, but about one magnetic run in fifty ended in another state."}, "notes": ["A learned potential took the relaxation's first steps, and DFT finished it. No distortion of lower symmetry was looked for, except any that an order of spins or orbitals brings, so the crystal may be unstable against one.", "The hull is built from a list of measured and predicted phases of these elements, in the same method. Most of those were relaxed by a learned potential and then loosely by DFT, which in a few left the potential's cell as it was.", "In our tests the cohesive energies of 22 transition metals missed by 0.4 eV per atom on average, and a compound carries its elements' errors in proportion.", "The states at the Fermi level are averaged over about 0.1 eV.", "A label such as Mo1 counts that element's sites, in the structure's order.", "The formation energy is relative to bcc Mo, ferromagnetic fcc Ni and fcc Rh.", "Our list of phases has no other structure of this formula, so none was compared."], "values": {"formation_energy_eV_per_atom": -0.145, "energy_above_hull_meV_per_atom": 53, "cohesive_energy_eV_per_atom": 5.6, "band_gap_eV": 0.0, "states_at_fermi_level_per_eV_per_atom": 0.64, "unenhanced_sommerfeld_coefficient_mJ_per_K2_per_mol_of_atoms": 1.52, "density_g_per_cm3": 11.32, "volume_Å3_per_atom": 14.12, "magnetic_order": "none", "dimensions_of_bonding": 3, "is_polar": false, "nearest_neighbours_Å": {"Mo–Rh": 2.67, "Ni–Rh": 2.68, "Mo–Mo": 2.7}, "neighbours": {"Mo1": "4 Mo at 2.70 Å and 8 Rh (4 at 2.73 and 4 at 2.75 Å) [cuboctahedron]", "Mo2": "8 Rh (2 at 2.67, 4 at 2.70 and 2 at 2.73 Å), 2 Ni at 2.71 Å and 2 Mo at 2.73 Å [cuboctahedron]", "Mo3": "4 Mo (2 at 2.70 and 2 at 2.73 Å) and 8 Rh (2 at 2.71 and 6 at 2.73 Å) [cuboctahedron]", "Ni": "8 Rh (4 at 2.68 and 4 at 2.69 Å) and 4 Mo at 2.71 Å [cuboctahedron]", "Rh1": "6 Mo (2 at 2.67, 2 at 2.73 and 2 at 2.75 Å), 2 Ni at 2.68 Å and 4 Rh at 2.71 Å [cuboctahedron]", "Rh2": "1 Ni at 2.69 Å, 7 Mo (2 at 2.70, 1 at 2.71 and 4 at 2.73 Å) and 4 Rh (2 at 2.71 and 2 at 2.72 Å) [cuboctahedron]"}, "shortest_distances_of_other_pairs_Å": {"Ni–Ni": 3.84}, "lowest_mixture_of_other_formulas": [{"formula": "MoRh2", "space_group": "Pnma", "share_of_atoms": 0.688, "formation_energy_eV_per_atom": -0.256, "structure_is_from": "Alexandria"}, {"formula": "MoNi2Rh", "space_group": "Pnma", "share_of_atoms": 0.167, "formation_energy_eV_per_atom": -0.133, "structure_is_by_analogy": true}, {"formula": "Mo", "share_of_atoms": 0.146}], "energy_above_that_mixture_meV_per_atom": 53}, "structure": {"cell": {"a": 3.841, "b": 7.681, "c": 11.491}, "sites": [["Mo", "2a", 0, 0, 0], ["Mo", "4i", 0, 0, 0.3338], ["Mo", "4j", 0.5, 0, 0.1651], ["Ni", "2d", 0.5, 0, 0.5], ["Rh", "4h", 0, 0.2437, 0.5], ["Rh", "8l", 0, 0.2528, 0.1664]], "relaxed_in": "r²SCAN", "before_relaxation": {"source": "a calculated one from the Alexandria database", "space_group": "Immm", "cell": {"a": 3.876, "b": 7.753, "c": 11.617}, "sites": [["Mo", "2a", 0, 0, 0], ["Mo", "4i", 0, 0, 0.3336], ["Mo", "4j", 0.5, 0, 0.1654], ["Ni", "2d", 0.5, 0, 0.5], ["Rh", "4h", 0, 0.2444, 0.5], ["Rh", "8l", 0, 0.2524, 0.1665]]}}, "notes_on_the_results": {"notes": ["No lower state came from starting with parallel or opposed spins."]}, "run_times": {"relaxation_and_ground_state": ["The learned potential PET-OMat, first guess at the structure, which DFT may not use (12 atoms): 8 s on 4 vCPUs (Intel Xeon).", "r²SCAN single point, 7 runs (12 atoms): from 15 s (189 k-points, light settings) to 46 s (189 k-points, spin-polarised, light settings) on 4 vCPUs (Intel Xeon), summing to 3.2 min.", "r²SCAN single point, 4 runs: from 15 s (12 atoms, 540 k-points) to 53 s (24 atoms, 160 k-points, spin-polarised, light settings) on 16 vCPUs, summing to 2.3 min.", "r²SCAN relaxation, 2 runs (12 atoms): 12 s (288 k-points, 6 steps) and 29 s (540 k-points, 4 steps) on 16 vCPUs.", "r²SCAN single point with band energies (12 atoms, 288 k-points, bands at 192 k-points): 10 s on 16 vCPUs (AMD EPYC).", "Together these used 64 vCPU-minutes."]}}